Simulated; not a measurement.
{"film": "amorphous In–Si oxide (In:Si = 5:1)", "defect": "one H in an oxygen vacancy", "series": "Single H atoms in oxygen vacancies in amorphous In–Si oxide (In:Si = 5:1), from site to site", "method": "Plane-wave PAW DFT in our DFT code, at the one k-point (¼, ¼, ¼) and at the film's own fixed lattice. r²SCAN found the structures, with the middle of a smooth cutoff at 330 eV in the searches and then at 540 eV. HSE06, DD-PBE0 and HISS are single points at those structures, at 510 eV. DD-PBE0 has 1/ε∞ = 0.274 of exact exchange, by the film's calculated ε∞, and HISS is a double range-separated hybrid. An even number of electrons was relaxed without spin, and then tested for a lower magnetic state in r²SCAN, but in the hybrids only at saddles with a narrow gap. \"HSE06, relaxed\" is no single point, but has each structure converged again in HSE06. At each charge DFT relaxed starting structures about the site, and for a full shell that stayed there a learned potential proposed more. The lowest form at the site was taken, which needn't be the lowest in the cell. Where hops were searched, it then settled, step by step, into any lower minimum that it reaches with its electrons kept, either over less than 0.2 eV or, if that minimum is no hop away, by a way no higher than its lowest hop. Values are for the settled form unless they say otherwise. Only forms with the H on metal were searched, and a hydroxyl beside trapped electrons may lie lower, as one did by 1.1 eV in r²SCAN in a cell of amorphous SnO₂. Further electrons count as the defect's if a metal within 4.2 Å of the H has a good share of them, so their trap may be a new bond beside it. Some starts at −1 moved metals, an O or the H by 1 to 3 Å to make room for one, and how fast such a form arises is unknown. The learned potential followed up only the first round of those starts, and only where that gave a new or lower form. A formation energy has the Fermi level at the conduction edge, counts O from ½O₂ and H from ½H₂ at rest, and has Kumagai and Oba's correction for a charge's images. A level (q/q′) is the Fermi level at which those charges tie. Levels are counted from the same method's conduction edge in the perfect cell, with its atoms at rest, so a negative one is in the gap and a positive one in the band. That edge is at Γ, from a 2×2×2 mesh. Electrons that spread over more than a quarter of the atoms are the band's, and give no value. Atoms' shares and charges, lengths and harmonic wavenumbers are r²SCAN's. A free energy adds the ideal gas and three modes for each atom that comes or goes, and no other change in the film's vibrations or edges. To see whether the glass itself had relaxed, each full shell's form was undone, with any missing O put back in the best of up to 25 holes. A form one hop away wasn't, and may include such a gain. It's the end of one of the lowest few hops, and others may end lower. A metal counts as bonded to O and to H within 2.65 and 2.45 Å for In and 2.15 and 1.95 Å for Si. A bond to O is broken or made if it passes that by 0.15 Å on both sides. Coordinates are in Å from the O, the vacant site, the H or the middle of two H.", "film's_making": "The film is modelled by 6 cubic and periodic cells of 155 atoms, with no surface and no hydrogen of their own. They're fully oxidised (In at +3, Si at +4), so no cation dopes them, and they have no carriers. A learned potential cooled each from a melt, at 30 K/ps from 1,900 to 700 K, at no pressure. Its cations began mixed at random, and cells so small can't show whether they would separate. r²SCAN relaxed the cells to zero pressure, though a cube keeps a shear stress, mostly of 1 to 2 GPa, and aged them: it put a vacancy (neutral, and +2) or a proton at each O, or a hydride beside each metal atom, relaxed, undid that and relaxed again, and kept forms that were over 0.04 eV lower with no O–O or metal–metal bond. A wider search can still find lower ones. A sputtered or ALD film isn't made so, and its structure may differ.", "known_errors": "A random sample of defects was repeated, across some tens of amorphous oxides of In or Sn with various other cations. At the same structures, 34 r²SCAN levels differed in VASP by 0.03 eV, and 70 formation energies by 0.05 (root mean squares; 2 and 4% of the gap). From each method's conduction edge, 136 levels lay on average 0.53 eV higher in r²SCAN than in the RPA with G₀W₀'s edge, and 0.38 higher in HSE06 (20 and 14% of G₀W₀'s gap). DD-PBE0's and HISS's differed from the RPA's by 2 and 4% of it (root mean squares), though their gaps are 19 and 23% wider. None of those was a one-electron level, or that of a hydroxyl's own search. The following tests are of the same methods in amorphous In–Ga–Zn oxides, and not in this film. At 34 sites r²SCAN's search was repeated with twice the effort and another seed. Of their 60 forms, 49 kept their energy within 0.05 eV. Seven came out lower, by up to 0.4 eV (about 30% of r²SCAN's gap), and four higher, by up to 0.75. Forms in five compositions were relaxed again in cells eight times as large, in r²SCAN at the lower cutoff and with no new search. Some bare vacancies then gave their electrons to the band, and fell by 0.4 to 1.5 eV (30% of r²SCAN's gap or more), so the small cell can hold forms that a film wouldn't. They were all three neutral ones whose filled level lay within 0.3 eV of the conduction edge, three of 13 from there to 0.7, and seven of nine at +1 within 0.6, but none of 13 deeper forms. With electrons kept at the defect, 39 levels moved by 0.05 eV (root mean square; 4% of that gap), and 81 formation energies by 0.06, but 20 others, in which more than five atoms move over 0.5 Å, by 0.18 (15%). Those tests were made before starts that rearrange the film were added at −1. With about twice the starts, that form's energy then stayed within 0.05 eV at 11 of 16 sites, fell at two, by up to 0.7 eV (about half of r²SCAN's gap), and rose at three, by up to 0.5. In cells eight times as large, 20 forms with two electrons trapped beside one H were relaxed again too. Five of the nine whose filled level lay over r²SCAN's conduction edge or within 0.3 eV of it gave them to the band, but none of 11 deeper ones. With their electrons kept, their levels moved by 0.05 eV (root mean square; 3% of r²SCAN's gap).", "lab_check": "Nothing that this method gives for defects in this film has been checked against measurements. Against six measured amorphous oxides with Sn or Mg, HSE06's gaps were on average 31% too narrow, and HISS's and DD-PBE0's 12 and 15% off (root mean squares). What follows is of the same method in oxides of In, Ga and Zn alone. We found no measured thermodynamic level or formation energy of this defect in an amorphous film, so those and their trends with composition are unchecked. In crystalline ZnO, r²SCAN makes H on an O site a shallow donor, as is observed. Five of hydrogen's harmonic wavenumbers in crystalline ZnO and In₂O₃ were 5.3% from measured ones in r²SCAN (root mean square, with the stretches' anharmonicity taken out), which just misses our bar of 5%. This defect's two were 8% low and 5% high. HSE06's gap of amorphous InGaZnO₄ is 21% under measured ones, and DD-PBE0's and HISS's are 8 to 9% over.", "cell": {"atoms": "In50 Si10 O95", "side_Å": 12.6, "film's_density_g/cm³": 6.14}, "site": "cell 1, site 111 (In4), an O that was chosen at random, apart from its cell's others", "that_O_in_the_perfect_film": {"its_metals_(and_how_many_O_each_has)": "In at 2.08 Å (4 O), In at 2.17 Å (6 O), In at 2.26 Å (6 O), In at 2.53 Å (7 O)", "Bader_charge_e": -1.25, "electron's_potential_energy_over_the_mean_at_O_eV": 0.21, "atoms_within_3.5_Å_xyz": "O 0.00 0.00 0.00; In -1.87 -0.82 0.40; In 1.30 -1.16 -1.28; In 0.13 1.91 -1.21; In 0.44 0.60 2.42; O 0.19 2.36 1.12; O 0.05 0.21 -2.68; O -1.81 0.53 2.11; O 0.00 -1.83 2.22; O 2.99 -0.02 -0.61; O 1.86 -2.50 0.33; Si 1.55 -2.11 1.86; O -0.21 -2.62 -1.85; O 2.27 -0.67 2.37; In -1.90 2.56 1.39; O -1.71 2.93 -0.83"}, "cell's_gap_eV": {"r²SCAN": 1.48, "HSE06": 2.46, "DD-PBE0": 3.38, "HISS": 3.41, "HSE06, relaxed": 2.51}, "calculated_static_permittivity_in_the_correction": 13.7, "charges": [{"charge": "+1", "starting_structures": "28", "hydrogen_is": "H on metal", "hydrogen": [{"nearest_O_Å": 2.439, "its_metals": "In at 1.76 Å (3 O), In at 2.29 Å (5 O)", "Bader_charge_e": -0.4}], "from_the_chosen_site_Å": 0.62, "film's_change": {"furthest_move": "O by 0.37 Å"}, "atoms_within_3.5_Å_xyz": "H 0.00 0.00 0.00; In -1.58 -0.47 0.63; In 1.80 -0.80 -1.16; O 0.55 0.62 -2.30; O 0.70 2.44 1.13; O 0.28 -2.24 -1.69; O -1.34 0.90 2.33; O 0.48 -1.34 2.46; In 0.60 2.50 -1.22; In 0.88 0.96 2.79; O 2.27 -2.04 0.50; O -1.80 -2.39 1.26; O -3.20 0.37 -0.43; Si 2.01 -1.69 2.05; O 3.38 0.41 -0.42", "H's_wavenumbers_cm⁻¹": [1624, 661, 547], "formation_energy_eV": {"r²SCAN": 2.49, "HSE06": 2.37, "DD-PBE0": 2.77, "HISS": 2.94, "HSE06, relaxed": 2.42}, "of_which_the_images'_correction_in_r²SCAN_eV": 0.12, "a_lower_form_one_hop_away": {"hop": "from H on metal to a hydroxyl", "barrier_in_r²SCAN_eV": 0.6, "formation_energy_eV": {"r²SCAN": 1.96, "HSE06": 1.73, "DD-PBE0": 2.2, "HISS": 2.55, "HSE06, relaxed": 1.79}}, "to_add_for_a_free_energy_eV": {"for its H, against 0.05 bar of H₂": {"250 °C": 0.4}, "note": "Those two gases can't be in equilibrium together. In H₂, water sets a far lower potential for O, which wasn't calculated."}}, {"charge": "0", "starting_structures": "3, of which 2 gave electrons to the conduction band", "hydrogen_is": "H on metal", "hydrogen": [{"nearest_O_Å": 2.579, "its_metals": "In at 1.91 Å (3 O), In at 2.01 Å (5 O)", "Bader_charge_e": -0.44}], "trapped_electrons": {"of_the_highest_filled_level": "In with 3 O has 22% (and gains 0.53 e), In with 5 O has 14% (and gains 0.29 e)", "closest_of_those_metals": "In–In at 2.93 Å, against 5.40 in the perfect film"}, "from_the_chosen_site_Å": 0.51, "film's_change": {"furthest_move": "In by 3.30 Å", "move_over_0.5_Å": "5 In and 5 O", "bonds_broken": "8 In–O", "bonds_made": "8 In–O"}, "trapped_electrons'_Kohn–Sham_level_eV": {"r²SCAN": -0.25, "HSE06": -0.79, "DD-PBE0": -1.64, "HISS": -1.41, "HSE06, relaxed": -0.71}, "formation_energy_eV": {"r²SCAN": 6.39, "HSE06": 6.0, "DD-PBE0": 6.0, "HISS": 6.2, "HSE06, relaxed": 6.01}}, {"charge": "−1", "starting_structures": "68, of which 48 gave electrons to the conduction band, 3 went to another place or bonding and 1 trapped their charge elsewhere in the film", "hydrogen_is": "H on metal", "hydrogen": [{"nearest_O_Å": 2.384, "its_metals": "In at 1.75 Å (4 O)", "Bader_charge_e": -0.38}], "trapped_electrons": {"of_the_highest_filled_level": "In with 3 O has 24% (and gains 0.94 e), In with 5 O has 5% (and gains 0.19 e)", "closest_of_those_metals": "In–In at 3.24 Å, against 3.52 in the perfect film"}, "from_the_chosen_site_Å": 1.13, "film's_change": {"furthest_move": "O by 2.94 Å", "move_over_0.5_Å": "5 O and 2 In", "bonds_broken": "7 In–O", "bonds_made": "5 In–O and 1 Si–O"}, "atoms_within_3.5_Å_xyz": "H 0.00 0.00 0.00; In 0.75 1.27 -0.96; O 1.30 -1.36 1.46; O 1.00 -0.64 -2.25; O -1.15 2.27 -0.37; O 0.84 1.61 1.91; In -1.23 1.58 1.72; In -0.89 -1.63 1.90; In 1.94 -1.92 -0.67; O -3.21 -0.14 -0.82; In 1.63 0.05 3.09", "H's_wavenumbers_cm⁻¹": [1583, 754, 560], "trapped_electrons'_Kohn–Sham_level_eV": {"r²SCAN": -0.46, "HSE06": -1.03, "DD-PBE0": -1.87, "HISS": -1.6, "HSE06, relaxed": -1.14}, "formation_energy_eV": {"r²SCAN": 6.12, "HSE06": 5.55, "DD-PBE0": 5.18, "HISS": 5.44, "HSE06, relaxed": 5.52}, "of_which_the_images'_correction_in_r²SCAN_eV": 0.1, "to_add_for_a_free_energy_eV": {"note": "Those two gases can't be in equilibrium together. In H₂, water sets a far lower potential for O, which wasn't calculated."}}], "level_(+1/−1)_from_the_conduction_edge_eV": {"r²SCAN": 1.82, "HSE06": 1.59, "DD-PBE0": 1.2, "HISS": 1.25, "HSE06, relaxed": 1.55}, "that_level_with_the_lower_forms_one_hop_away_eV": {"r²SCAN": 2.08, "HSE06": 1.91, "DD-PBE0": 1.49, "HISS": 1.44, "HSE06, relaxed": 1.86}, "stable_charge_at_the_conduction_edge,_before_any_hop": {"r²SCAN": "+1", "HSE06": "+1", "DD-PBE0": "+1", "HISS": "+1", "HSE06, relaxed": "+1"}, "those_methods_agree_on_it": true, "formation_energy_of_this_site's_vacancy_with_no_H,_before_any_settling_elsewhere,_by_charge_eV": {"+2": {"r²SCAN": 2.35, "HSE06": 2.35, "DD-PBE0": 3.16, "HISS": 3.36, "HSE06, relaxed": 2.47}, "0": {"r²SCAN": 2.99, "HSE06": 2.77, "DD-PBE0": 2.87, "HISS": 3.36, "HSE06, relaxed": 2.77}}, "energy_of_filling_it_from_H₂,_for_each_H,_with_electrons_at_the_conduction_edge_eV": {"from charge 0 to +1": {"r²SCAN": -0.51, "HSE06": -0.4, "DD-PBE0": -0.1, "HISS": -0.42, "HSE06, relaxed": -0.34}, "from charge +2 to +1": {"r²SCAN": 0.14, "HSE06": 0.02, "DD-PBE0": -0.39, "HISS": -0.42, "HSE06, relaxed": -0.04}}, "notes": ["At charge 0, in r²SCAN, the highest filled level lies over the conduction edge or within 0.6 eV of it, so in a larger cell the band may take its electrons.", "At charge 0, the program warns of unconfirmed_state in relaxed HSE06.", "At charge −1, a start in which the vacancy or its H went to another place or bonding lay 1.7 eV lower in the search."], "note_on_the_runs": "A run of rough relaxations has up to four, with the time of all and the steps of the longest.", "run_times": ["rough r²SCAN relaxations of a search, in our DFT code, 38 runs (155 atoms): 83 to 1,132 s each on 4 vCPUs (AMD EPYC, Intel Xeon).", "relaxations with a learned potential, and not DFT, 2 runs (155 atoms): 6 to 7 s each on one shared H100.", "r²SCAN relaxation and single point, in our DFT code, 4 runs (155 atoms): 134 to 356 s each on 8 vCPUs (AMD EPYC, Intel Xeon).", "single points in HSE06, DD-PBE0, HISS, with the search for lower states, in our DFT code, 4 runs (155 atoms): 36 to 125 s each on one H100.", "HSE06 relaxation and single point, in our DFT code, 4 runs (155 atoms): 21 to 67 s each on one H100.", "r²SCAN force constants by finite differences, in our DFT code, 3 runs (155 atoms): 390 to 430 s each on 8 vCPUs (Intel Xeon).", "the molecule O₂ in each method, in our DFT code (2 atoms): 195 s on 8 vCPUs (AMD EPYC).", "the molecule H₂ in each method, in our DFT code (2 atoms): 158 s on 8 vCPUs (AMD EPYC).", "single points in r²SCAN, HSE06, DD-PBE0, HISS, with the search for lower states, in our DFT code (155 atoms): 99 s on one H100.", "single points in HSE06, with the search for lower states, in our DFT code (155 atoms): 33 s on one H100."]}